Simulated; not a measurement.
{"formula": "Rb3Ca2I2Cl5", "space_group": "I4/mmm", "property": "refractive index and optical absorption", "method": {"name": "r²SCAN with spin–orbit coupling, by independent particles, with the shift that would give HSE06's gap without the coupling, and without excitons, local fields or phonons", "program": "dft", "known_error": "In our tests it missed 15 measured gaps of compounds of Tl, Pb or Bi by 0.4 eV on average, mostly too low, and eight refractive indices were 4% too high."}, "notes": ["Each transition is smeared by 0.1 eV, which limits how well an onset is placed.", "The onsets rest on HSE06's gap, which is too narrow in such halides, and leave out excitons, which lower a real edge and so take back part of that error. In our tests on five, that gap lay from 1.5 eV under the measured edge of absorption to 0.3 above it.", "The remaining notes are on the crystal's structure and ground state.", "The gap of a halide in r²SCAN+rVV10 is typically 25 to 35% too narrow, by our tests.", "With spin–orbit coupling a gap in r²SCAN+rVV10 is usually too narrow, so it needn't be nearer the real one than the gap without."], "structure": {"cell": {"a": 5.332, "c": 28.798}, "sites": [["Rb", "2a", 0, 0, 0], ["Rb", "4e", 0, 0, 0.1732], ["Ca", "4e", 0, 0, 0.407], ["I", "4e", 0, 0, 0.3], ["Cl", "2b", 0, 0, 0.5], ["Cl", "8g", 0, 0.5, 0.0897]], "relaxed_in": "r²SCAN+rVV10", "starting_structure": "a guess, made by putting other elements into another crystal's structure, and relaxing or resizing it with learned potentials"}, "values": {"refractive_index_at_long_wavelengths": 1.7, "electronic_permittivity": 2.89, "refractive_index_at_589_nm": 1.73, "refractive_index_at_589_nm_by_polarisation": {"across c": 1.72, "along c": 1.75}, "birefringence_at_long_wavelengths": 0.022, "birefringence_at_589_nm": 0.026, "abbe_number": 33, "onset_of_direct_absorption_at_1_per_μm_eV": 5.14, "onset_above_band_gap_eV": 0.17, "onset_of_direct_absorption_at_10_per_μm_eV": 5.76, "direct_absorption_at_589_nm_per_μm": 0, "efficiency_of_an_ideal_solar_cell_0.5_μm_thick_by_direct_absorption_percent": 0.0}, "ground_state": {"method": "r²SCAN+rVV10", "program": "dft", "energy_above_hull_meV_per_atom": 7, "magnetic_order": "none"}, "notes_on_the_results": {"notes": ["Every transition is moved up by 0.38 eV, which without the coupling would make the least direct gap 5.27 eV, as in HSE06. The coupling narrows r²SCAN's least direct gap by 0.30 eV, to 4.59 eV, which the shift makes 4.97 eV. It narrows r²SCAN's band gap by 0.30 eV, and the same change turns the 5.27 eV in HSE06 into 4.97 eV.", "Some polarisation reaches 1 per μm at 5.07 eV, and at 5.22 eV all of them do, a spread of 0.15 eV. By axis, it is first reached at 5.07 eV across c and 5.22 eV along c.", "Up to 12 eV, the mean ε₂, smoothed by 0.1 eV, has peaks of 4.2 at 7.5 eV and 3.5 at 9.8 eV.", "Without the coupling, by the same functional and shift, absorption would reach 1 per μm at 5.34 eV, which is 0.07 eV above its band gap of 5.27 eV; the spread between polarisations would be 0.21 eV; the index at 589 nm would be 1.73; the Abbe number would be 33.7; a film's efficiency would be 0.0%."]}, "run_times": {"this_property": ["r²SCAN single point, 2 runs (12 atoms): 13 s (25 k-points) and 25 s (100 k-points) on 4 vCPUs (Intel Xeon).", "r²SCAN single point with band energies, 2 runs (12 atoms, 25 k-points): 17 s (bands at 3 k-points) and 34 s (bands at 29 k-points) on 4 vCPUs (Intel Xeon).", "HSE06 single point with band energies (12 atoms, 25 k-points, bands at 4 k-points): 14 s on 16 vCPUs (AMD EPYC).", "r²SCAN+SOC single point with band energies (12 atoms, 25 k-points, with a search for the band edges over many further k-points): 13 s on 16 vCPUs (Intel Xeon).", "r²SCAN+SOC single point with independent-particle optics (12 atoms, 49 k-points, 3,136-point k-mesh for the optics, 278 bands): 14 min on 16 vCPUs (Intel Xeon).", "r²SCAN single point with independent-particle optics (12 atoms, 49 k-points, 3,136-point k-mesh for the optics, 139 bands): 92 s on 16 vCPUs (Intel Xeon).", "r²SCAN single point with independent-particle optics (12 atoms, 49 k-points, 139 bands, k·p interpolation between the k-points): 79 s on 4 vCPUs (Intel Xeon).", "Together these used 4.5 vCPU-hours."]}}